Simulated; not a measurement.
{"formula": "ZrO2", "space_group": "P4_2/nmc", "property": "the electronic and static permittivities, Born charges and optical vibrations at Γ", "method": {"name": "the dielectric response, starting from the crystal as relaxed in HSE06+D3", "program": "our DFT code", "run_in": "HSE06+D3", "as_run": ["Our DFT code calculated the response to a field and the vibrations at Γ by perturbation theory in HSE06+D3, for the relaxed crystal."], "by_quantity": ["birefringence: HSE06+D3, of the electrons alone, at long wavelengths; in size", "refractive index: HSE06+D3, of the electrons alone, at long wavelengths"], "in_general": "Perturbation theory gives the electronic permittivity and, except in most magnets, the Born charges. Where it can't take the ground state's functional, another stands in. Harmonic vibrations give the ions' part. Against measurements, r²SCAN's electronic permittivity was typically 5% off (HSE06's 2%), at worst 31% high or 66% low, and the top frequency 3%. Across 120 crystals, r²SCAN's static permittivity was typically 4% off below 20, and 21% above. Our DFT code gives the electrons' response and force constants. A repeat uses VASP. Our own scripts take slopes where runs give only forces or Berry phases, impose symmetry and sum rules, find the modes, and apply Gonze and Lee's formulas."}, "notes": ["Our DFT code calculated the response to a field and the vibrations at Γ by perturbation theory in HSE06+D3, for the relaxed crystal."], "values": {"electronic_permittivity": 4.77, "static_permittivity": 37.6, "refractive_index": 2.184, "birefringence": 0.088, "lowest_optical_vibration_at_Γ_in_cm⁻¹": 143, "highest_vibration_at_Γ_without_the_longitudinal_shift_in_cm⁻¹": 685, "highest_vibration_at_Γ_with_the_longitudinal_shift_in_cm⁻¹": 761}, "structure": {"origin_choice": 2, "cell": {"a": 3.564, "c": 5.133}, "sites": [["Zr", "2a", 0.75, 0.25, 0.75], ["O", "4d", 0.25, 0.25, 0.0453]], "relaxed_in": "HSE06+D3", "starting_structure": "a calculated one from the Materials Project"}, "notes_on_the_results": {"notes": ["Electronic permittivity ε∞, with the ions held: 4.90 in the plane of a and b and 4.51 along c, with a mean of 4.77. Well below the gap and above the vibrations, the mean gives a refractive index of 2.184, and the birefringence is 0.088, with the lower index for a field along c.", "Born charges in e, as means over directions: Zr +5.41, O −2.71 (principal values −3.47, −2.51 and −2.15).", "Static permittivity, with the ions free and the cell held: 47.0 in the plane of a and b and 18.6 along c, with a mean of 37.6. Of the 32.8 that the ions add to the mean, 23.5 comes from the vibration at 143 cm⁻¹ (kinetic energy 86% O and 14% Zr), 4.71 from that at 337 cm⁻¹ (74% O and 26% Zr) and 4.59 from that at 446 cm⁻¹ (88% O and 12% Zr). The polar vibrations' mean frequency, weighted by what each adds and taken over inverse squares, is 164 cm⁻¹.", "Optical vibrations at Γ, without the longitudinal shift, in cm⁻¹: 143* (×2), 147 (×2), 274, 329, 337*, 446* (×2), 475 (×2), 617, 665 (×2), 685. Those marked * are infrared-active. The lowest one's kinetic energy is 86% O and 14% Zr, and the highest one's 100% O. With the field that a long polar wave brings, the highest frequency in any direction is 761 cm⁻¹, and that vibration's kinetic energy is 77% O and 23% Zr."]}, "run_times": {"this_calculation": ["Our DFT code, HSE06+D3 DFPT Γ-point phonons with their ground state (6 atoms, 245 k-points): 2.2 min on 16 vCPUs (AMD EPYC).", "Our DFT code, HSE06 single point (6 atoms, 36 k-points): 7 s on 16 vCPUs (AMD EPYC).", "Our DFT code, HSE06 DFPT permittivity and Born charges with their ground state (6 atoms, 36 k-points, 144-point k-mesh for the field's response in a reduced basis, 48-point k-mesh for the exact exchange in that response): 2.5 min on 16 vCPUs (AMD EPYC).", "Together these used 78 vCPU-minutes."]}}